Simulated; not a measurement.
{"formula": "PtAuSn6", "space_group": "C2/m", "property": "Bader charges", "method": {"name": "r²SCAN, with Bader's analysis of the density", "program": "our DFT code", "known_error": "In our tests on over 100 crystals, our DFT code's and VASP's mean charges of an element differed by 0.01 e in the median, and by about 0.3 e at most, in perchlorates, where our DFT code's match a calculation with all the electrons."}, "notes": ["Sites are numbered by element in the order of the structure's list, and are given only where an element's atoms differ by 0.05 e or more.", "A Bader charge is not an oxidation state: in a salt it's usually smaller, and in an alloy it also counts how the atoms share the space.", "Our own script averages the atoms' charges, and gives any maximum of the density on a bond between two like atoms of a non-metal or metalloid to those atoms.", "Electrons between the atoms, as in an electride, count as an atom's unless the density has a maximum there.", "The values leave out spin–orbit coupling.", "The remaining notes are on the crystal's structure and ground state.", "r²SCAN puts grey tin, the reference for Sn, about 0.1 eV per atom too far below white tin, the metal (against the real difference in Mehl et al., arXiv:2010.07168). So a metal's formation energy can be about 0.1 eV too high for each Sn atom, as our fit to measured intermetallics also finds, with a wide scatter. That changes its energy above the hull only where elemental Sn is a competing phase."], "structure": {"cell": {"a": 13.33, "b": 9.527, "c": 9.543, "beta": 134.22}, "sites": [["Pt", "4e", 0.25, 0.25, 0], ["Au", "4f", 0.25, 0.25, 0.5], ["Sn", "4i", 0.1427, 0, 0.4937], ["Sn", "4i", 0.1698, 0, 0.8264], ["Sn", "8j", 0.007, 0.3456, 0.6639], ["Sn", "8j", 0.1539, 0.157, 0.1512]], "relaxed_in": "r²SCAN", "starting_structure": "a calculated one from the Alexandria database"}, "values": {"mean_charges_e": {"Pt": -1.23, "Au": -0.99, "Sn": 0.37}, "charges_of_unlike_sites_e": {"Sn1": 0.32, "Sn2": 0.41, "Sn3": 0.37, "Sn4": 0.37}, "mean_basin_volumes_Å3": {"Pt": 26.0, "Au": 26.9, "Sn": 27.0}}, "ground_state": {"method": "r²SCAN", "program": "our DFT code", "energy_above_hull_meV_per_atom": 60, "magnetic_order": "none"}, "run_times": {"this_property": ["Our DFT code, r²SCAN single point with Bader charges (16 atoms, 6×6×6 k-mesh): 46 s on 16 vCPUs (Intel Xeon)."]}}